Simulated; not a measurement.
{"formula": "Cu3ZnMn4O12", "space_group": "Im-3", "property": "effective masses", "method": {"name": "r²SCAN+U without spin–orbit coupling or phonons, as the bare bands' conductivity masses, averaged over each edge's carriers at 300 K", "program": "The DFT code and BoltzTraP2 26.3.1", "known_error": "We have no test on magnets, whose masses depend strongly on the functional and the U."}, "notes": ["The distance to the next band is the least at one k-point, among the states within 0.1 eV of the edge.", "A density-of-states mass is that of one band with both spins which would hold as many carriers.", "The moments are held in their order, which a real crystal may have lost at 300 K. Another order, even of nearly the same energy, can halve or double a heavy mass.", "These masses can depend strongly on the U, and with the same U two codes differed by a quarter in one of our tests. Real carriers in such a crystal may hop as small polarons, which are left out.", "The remaining notes are on the crystal's structure and ground state.", "r²SCAN binds monovalent Cu in oxides too weakly against divalent Cu and the metal, by about 0.1 eV for each Cu atom in our test against measurement. So it makes Cu₂O unstable against CuO and Cu, though the real one is stable.", "r²SCAN+U can choose the wrong magnetic order, or give one to a crystal that really has none."], "caution": "Some of these results are doubtful; see the notes after them.", "values": {"electron_mass_mₑ": 1.1, "electron_density_of_states_mass_mₑ": 1.4, "effective_density_of_conduction_states_at_300_K_per_cm3": 4e+19, "conduction_bottom_at": "Γ", "distance_to_the_next_conduction_band_of_its_spin_eV": 0.0, "distance_to_the_conduction_bottom_of_the_other_spin_eV": 1.29, "hole_mass_mₑ": 1.2, "hole_density_of_states_mass_mₑ": 1.4, "effective_density_of_valence_states_at_300_K_per_cm3": 4.3e+19, "valence_top_at": "H", "distance_to_the_next_valence_band_of_its_spin_eV": 0.0, "distance_to_the_valence_top_of_the_other_spin_eV": 0.59}, "structure": {"cell": {"a": 7.16}, "sites": [["Cu", "6b", 0, 0.5, 0.5], ["Zn", "2a", 0, 0, 0], ["Mn", "8c", 0.25, 0.25, 0.25], ["O", "24g", 0, 0.1793, 0.3]], "relaxed_in": "r²SCAN+U (U = 1.7 eV on Mn)", "starting_structure": "a calculated one from the Alexandria database"}, "ground_state": {"method": "r²SCAN+U", "program": "dft", "energy_above_hull_meV_per_atom": 86, "magnetic_order": "ferrimagnetic"}, "notes_on_the_results": {"notes": ["Two bands of one spin meet at the conduction bottom, to within 5 meV.", "Three bands of one spin meet at the valence top, to within 5 meV.", "The gap of these bands, 0.12 eV, is well under HSE06's, 1.34, but HSE06 can overstate the gaps of such compounds, so either may be the nearer.", "The real crystal may be a metal, without these band edges.", "The remaining notes are on the crystal's structure and ground state.", "The crystal has moments on Cu, which has no U, and in our tests on such compounds so narrow a gap in r²SCAN+U was typically a seventh of HSE06's."]}, "run_times": {"this_property": ["r²SCAN+U single point with band energies, 6 runs (20 atoms, 6×6×6 k-mesh, spin-polarised): from 5 s (bands at 23 k-points) to 55 s (bands at 320 k-points) on 16 vCPUs, summing to 2.4 min.", "BoltzTraP2, band interpolation and Boltzmann transport (20 atoms, 8 bands, 394 irreducible k-points): 14 s on 4 vCPUs (AMD EPYC).", "Together these used 39 vCPU-minutes."]}}